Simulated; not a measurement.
{"formula": "Ca2Ni7ZnAs3", "space_group": "I-4m2", "property": "relaxed structure and formation energy", "method": {"name": "r²SCAN", "program": "dft", "known_error": "On magnetic metals in our tests, it missed measured formation enthalpies by 0.08 eV per atom and volumes by 2% on average. Its competing phases and elements may have used any of our builds. Put on one zero, their energies agreed within 0.13 meV per atom in nine of ten, but about one magnetic run in fifty ended in another state."}, "notes": ["A learned potential took the relaxation's first steps, and DFT finished it. No distortion of lower symmetry was looked for, except any that an order of spins or orbitals brings, so the crystal may be unstable against one.", "The hull is built from a list of measured and predicted phases of these elements, in the same method. Most of those were relaxed by a learned potential and then loosely by DFT, which in a few left the potential's cell as it was.", "In our tests the cohesive energies of 22 transition metals missed by 0.4 eV per atom on average, and a compound carries its elements' errors in proportion.", "The states at the Fermi level are averaged over about 0.1 eV.", "A label such as Ni1 counts that element's sites, in the structure's order.", "Our list of phases has no other structure of this formula, so none was compared."], "caution": "Some of these results are doubtful; see the notes after them.", "values": {"formation_energy_eV_per_atom": -0.515, "energy_above_hull_meV_per_atom": 28, "cohesive_energy_eV_per_atom": 4.12, "band_gap_eV": 0.0, "states_at_fermi_level_per_eV_per_atom": 0.55, "unenhanced_sommerfeld_coefficient_mJ_per_K2_per_mol_of_atoms": 1.3, "density_g_per_cm3": 6.72, "volume_Å3_per_atom": 14.84, "magnetic_order": "ferromagnetic", "kind_of_order_is_decided_in_this_method": false, "net_moment_μB_per_formula_unit": 0.47, "dimensions_of_bonding": 3, "is_polar": false, "nearest_neighbours_Å": {"Ni–As": 2.26, "Ni–Ni": 2.45, "Ni–Zn": 2.45, "Ca–As": 3.0}, "neighbours": {"Ca": "6 As (2 at 3.00 and 4 at 3.03 Å) [CaAs₆ trigonal prism]", "Ni1": "8 Ni (4 at 2.45 and 4 at 2.46 Å), 2 As at 2.72 Å and 4 Zn at 2.82 Å", "Ni2": "3 As (2 at 2.26 and 1 at 2.30 Å) [NiAs₃ trigonal plane]", "Ni3 and Ni4": "2 As at 2.36 to 2.37 Å, 7 Ni (2 at 2.45 to 2.46 and 5 at 2.82 to 2.88 Å) and 2 Zn at 2.45 to 2.46 Å", "Zn": "12 Ni (4 at 2.45, 4 at 2.46 and 4 at 2.82 Å) [distorted cuboctahedron]", "As1": "4 Ni at 2.26 Å and 4 Ca at 3.00 Å [distorted AsNi₄Ca₄ triangular dodecahedron]", "As2": "6 Ni (5 at 2.30 to 2.37 and 1 at 2.72 Å) and 4 Ca at 3.03 Å"}, "shortest_distances_of_other_pairs_Å": {"Ca–Ni": 3.05, "Ca–Zn": 3.84, "Ca–Ca": 3.98, "Zn–Zn": 3.98}, "lowest_mixture_of_other_formulas": [{"formula": "Ca2Ni7As4", "space_group": "Pmn2_1", "share_of_atoms": 0.5, "formation_energy_eV_per_atom": -0.59, "structure_is_by_analogy": true}, {"formula": "CaNiAs", "space_group": "P6_3/mmc", "share_of_atoms": 0.231, "formation_energy_eV_per_atom": -0.908, "structure_is_from": "our own calculations"}, {"formula": "NiZn", "space_group": "P4/mmm", "share_of_atoms": 0.154, "formation_energy_eV_per_atom": -0.254, "structure_is_from": "the Materials Project"}, {"formula": "Ni", "share_of_atoms": 0.115}], "energy_above_that_mixture_meV_per_atom": 28}, "structure": {"cell": {"a": 3.982, "c": 24.34}, "sites": [["Ca", "4e", 0, 0, 0.3421], ["Ni", "2a", 0, 0, 0], ["Ni", "4e", 0, 0, 0.2064], ["Ni", "4f", 0, 0.5, 0.059], ["Ni", "4f", 0, 0.5, 0.5595], ["Zn", "2b", 0, 0, 0.5], ["As", "2c", 0, 0.5, 0.25], ["As", "4e", 0, 0, 0.1119]], "relaxed_in": "r²SCAN", "before_relaxation": {"source": "a calculated one, made by putting other elements into a structure from the Materials Project or the Crystallography Open Database and relaxing it with the learned potential PET-OMat", "space_group": "I-4m2", "cell": {"a": 4.023, "c": 24.494}, "sites": [["Ca", "4e", 0, 0, 0.3421], ["Ni", "2a", 0, 0, 0], ["Ni", "4e", 0, 0, 0.206], ["Ni", "4f", 0, 0.5, 0.0594], ["Ni", "4f", 0, 0.5, 0.5603], ["Zn", "2b", 0, 0, 0.5], ["As", "2c", 0, 0.5, 0.25], ["As", "4e", 0, 0, 0.1111]]}}, "notes_on_the_results": {"notes": ["Another state ties with parallel spins, which are shown by convention.", "Through its 6 As, Ca shares faces with 2 Ca, edges with 2 Ca and 9 Ni, and corners with 8 Ca (Ca–As–Ca 124 to 137°) and 14 Ni. Through its 2 As, Ni1 shares corners with 8 Ca and 10 Ni (Ni–As–Ni 57 to 180°). Through its 3 As, Ni2 shares edges with 5 Ca, and corners with 2 Ca and 11 Ni (Ni–As–Ni 103 to 180°). Through their 2 As, Ni3 and Ni4 each share edges with 2 Ca, and corners with 4 Ca and 10 Ni (Ni–As–Ni 57 to 123°). That count leaves out Zn.", "The formation energy is relative to fcc Ca, ferromagnetic fcc Ni, hcp Zn and black As (not its usual form).", "The magnetic order is undecided, since the lowest states are too close to rank with confidence. DFT often gives a metal weak moments that the real one lacks, so this one's may not be real."]}, "run_times": {"relaxation_and_ground_state": ["The learned potential PET-OMat, first guess at the structure, which DFT may not use (13 atoms): 7 s on 4 vCPUs (AMD EPYC).", "r²SCAN single point, 9 runs: from 16 s (13 atoms, 243 k-points, light settings) to 4.9 min (26 atoms, 242 k-points, spin-polarised) on 4 vCPUs, summing to 14 min.", "r²SCAN single point, 12 runs (spin-polarised): from 22 s (13 atoms, 243 k-points, light settings) to 3.0 min (26 atoms, 100 k-points, light settings) on 16 vCPUs (AMD EPYC), summing to 15 min.", "r²SCAN relaxation (13 atoms, 243 k-points, spin-polarised, 5 steps): 61 s on 4 vCPUs (Intel Xeon 6975P-C).", "r²SCAN single point with band energies (13 atoms, 484 k-points, bands at 119 k-points, spin-polarised): 2.3 min on 4 vCPUs (Intel Xeon 6975P-C).", "Together these used 5.1 vCPU-hours."]}}